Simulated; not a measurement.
{"formula": "V4C2SbAs", "space_group": "P-6m2", "property": "orbital make-up of the electronic states", "method": {"name": "r²SCAN, with Löwdin's projections of the states", "program": "our DFT code", "known_error": "In our tests on 61 crystals, our DFT code and VASP agreed within 0.05 eV on a centre and 1 point on a share nine times in ten, but another choice of orbitals often changes a share by 10 to 60% of itself, and typically moves a centre by 0.1 eV, or by 0.3 for an early metal's d and 0.7 for a metal's p."}, "notes": ["Our DFT code projects the states on free atoms' orbitals, made orthogonal by Löwdin's method, and our own script averages over energy, so counts and shares are approximate.", "A shell's centre is the mean energy of the middle 80% of its filled states, over all its element's atoms, and its marks are the means around their 10% and 90% points. Its count includes its share of the bonds, so a formally empty shell has one too.", "Energies are from the Fermi level, and states are counted down to −17 eV. A shell may have gaps between its marks, so its centre is a mean and needn't be a level. Weight in a distant band can pull a mark far out, and the centre too.", "Densities of states are of both spins, and are converged to about 5%, except beside narrow peaks and in dips. Those at the Fermi level are averaged over about 0.1 eV, so beside a steep edge they take in its tail.", "The rest of the states lies in shells that aren't named, such as most elements' outer s, or in no orbital, as between the atoms. Most metals' empty p shells aren't projected on, so their neighbours' counts and shares take in part of that weight.", "These states are calculated without spin–orbit coupling, which would split Sb 5p.", "The remaining notes are on the crystal's structure and ground state.", "r²SCAN can give a metal moments that are too large, or that the real one lacks, and can choose the wrong order."], "caution": "The crystal's structure or ground state is in some doubt; see the notes after the results.", "structure": {"cell": {"a": 3.132, "c": 11.938}, "sites": [["V", "2g", 0, 0, 0.3525], ["V", "2h", "1/3", "2/3", 0.183], ["C", "2i", "2/3", "1/3", 0.2642], ["Sb", "1a", 0, 0, 0], ["As", "1d", "1/3", "2/3", 0.5]], "relaxed_in": "r²SCAN", "starting_structure": "a calculated one from the Open Quantum Materials Database"}, "values": {"filled_shells": {"V 3d": {"electrons_per_atom": 3.9, "centre_eV": -2.71, "lower_mark_eV": -6.7, "upper_mark_eV": -0.4}, "C 2p": {"electrons_per_atom": 3.4, "centre_eV": -4.46, "lower_mark_eV": -6.1, "upper_mark_eV": -3.0}, "Sb 5s": {"electrons_per_atom": 1.6, "centre_eV": -10.19, "lower_mark_eV": -13.1, "upper_mark_eV": -4.7}, "Sb 5p": {"electrons_per_atom": 3.5, "centre_eV": -4.32, "lower_mark_eV": null, "upper_mark_eV": -1.4}, "As 4s": {"electrons_per_atom": 1.6, "centre_eV": -11.96, "lower_mark_eV": -13.8, "upper_mark_eV": -8.4}, "As 4p": {"electrons_per_atom": 3.6, "centre_eV": -4.21, "lower_mark_eV": -7.1, "upper_mark_eV": -1.5}}, "states_at_the_fermi_level_per_eV_per_atom": 0.4, "mean_states_per_eV_per_atom_in_ranges_from_the_fermi_level": {"−1.5 to 0 eV": 0.55, "−0.3 to 0 eV": 0.52, "0 to 0.3 eV": 0.5, "0 to 1.5 eV": 0.95}, "shares_at_the_fermi_level_percent": {"V 3d": 82, "Sb 5p": 7, "As 4p": 3, "C 2p": 3, "Sb 5s": 1, "the rest": 3}, "states_at_the_fermi_level_per_eV_per_atom_of_its_element": {"V 3d": 0.66, "C 2p": 0.052, "Sb 5s": 0.027, "Sb 5p": 0.24, "As 4s": 0.009, "As 4p": 0.11}}, "ground_state": {"method": "r²SCAN", "program": "our DFT code", "energy_above_hull_meV_per_atom": 84, "magnetic_order": "antiferromagnetic", "kind_of_order_is_decided_in_this_method": false}, "notes_on_the_results": {"notes": ["Part of Sb 5p lies far down, among the s bands, which pull its lower mark down to −8.8 eV, so that isn't given as a value.", "Within 1.5 eV of the Fermi level the density of states, per eV and atom and averaged over about 0.1 eV, is highest (1.33) at +1.05 eV. Within 1.5 eV of the Fermi level it is lowest (0.40) at +0.05 eV.", "The remaining notes are on the crystal's structure and ground state.", "The magnetic order is undecided, since the lowest states are too close to rank with confidence."]}, "run_times": {"this_property": ["Our DFT code, r²SCAN single point with density of states (16 atoms, 507 k-points, 1,728-point k-mesh for the density of states, spin-polarised): 57 s on 16 vCPUs (AMD EPYC)."]}}